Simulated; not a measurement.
{"fragment": "Ru(CH3C(CH2)CH3)Cl3", "formula": "RuC4H8Cl3", "face": "RuAl(110)", "about": "Part of a network of reactions for the thermal atomic layer deposition of RuAl on itself. The slab was cut from the crystal at rev-vdW-DF2's lattice (a = 2.993 Å), and is 6.3 Å thick, with its lowest 50% of atoms held and Al and Ru outermost. In rev-vdW-DF2 its surface energy is 42% above that of the lowest face that was tried, (100), at chemical potentials midway between those of the film's equilibria with its two neighbouring solids. In rev-vdW-DF2's tests of this slab with Cl, CO and an adatom, a finer k-mesh than the energies' moved an energy of adsorption by up to 0.007 eV (0.4%), a wider cell (where the site was the same) by 0.01 eV (0.6%), and more held layers by 0.05 eV (2.7%), where the percentages are of those energies' mean size. The clean slab has no moment in rev-vdW-DF2, but r²SCAN+rVV10 has a magnetic state that is 1 meV an atom lower, which isn't used.", "method": "Plane-wave PAW DFT. rev-vdW-DF2 made the structures and vibrations, from starts that learned potentials proposed, and r²SCAN+rVV10, optB88-vdW and RPBE are single points on those structures. optB88-vdW is close kin to rev-vdW-DF2, so their agreement shows little, and RPBE has no dispersion, so it binds large fragments too weakly. A star marks what is adsorbed. Each fragment is alone in its cell on a clean face, where a film that grows is crowded and rough. Energies are electronic, with no zero-point energy unless they say so. The slab is Al32Ru32, with its lowest 32 atoms held, in a cell of 1.01 nm² by 25 Å, with a dipole correction. Its k-mesh is 2×2 shifted for structures and 3×3 for energies, which are extrapolated from a Gaussian smearing of 0.2 eV. Each energy had a search for lower electronic states. rev-vdW-DF2's also tested for a magnet, and the other methods have spin only where it found one. Free molecules and solids were relaxed in rev-vdW-DF2 too, in cells and meshes of their own, and each method has one cutoff for them and the slab. Atoms count as bonded within 1.22 times the sum of their covalent radii plus 0.1 Å, and hollows of different stacking aren't told apart. Wavenumbers are with the slab held still, so by the reduced mass the stretch of a bond to one of its atoms is too low, by up to about half where that atom is much the lighter.", "search": "The learned potential PET-MAD relaxed 112 starts, which were made by docking it at random sites. It then tried 96 changes to the lowest. Another learned potential relaxed 144 more starts. DFT relaxed 5 of the proposed structures.", "known_errors": ["Against 9 binding energies of H, O and small molecules on Ru, Rh and Ir, derived from measurements, the mean absolute error was 0.33 eV (29% of the mean size) in rev-vdW-DF2, 0.49 (43%) in r²SCAN+rVV10, 0.33 (29%) in optB88-vdW and 0.29 (25%) in RPBE. In rev-vdW-DF2, all of them were too strong. RPBE's error is mostly that of NH₃ and two alkanes, which it binds too weakly or not at all. In rev-vdW-DF2, 7 differences between them of over 0.2 eV (0.61 on average) were 25% off, and 100% had the right sign. So rev-vdW-DF2 missed our pass mark (0.2 eV and 25%, with differences under 50% off and 85% right in sign). Trends between faces are barely tested. No measured case had a halogen, a precursor or a large ligand, or was on Mo or a compound.", "In all 26 whole reactions that were checked against tabulated enthalpies (of metal halides, carbonyls and RuO₄), all four methods put the way from the gaseous precursor to the film too far uphill, by a mean 1.6 to 1.9 eV a molecule (47% to 57% of the mean size). Their spread doesn't show this error, and how it's shared among the steps is unknown.", "A random 75 early fragments were searched again, about three times as hard and from another seed. In rev-vdW-DF2 that found a state over 0.1 eV lower (3% of a mean formation energy) in 6 of them, by at most 0.8 eV. The larger ones among them had had about 50 to 65 starts on PET-MAD, where later ones have 112."], "first_starts_that_became_something_else_on_PET-MAD": {"Ru(CH3C(CH2)CH3)Cl2* + Cl*": 10, "Ru(CH3C(CH2)CH3)Cl* + 2 Cl*": 5, "Ru(CH3C(CH)CH3)Cl3* + H*": 1}, "formation_energy_eV": {"reaction": "Ru(solid) + 4 CH4(g) + 3 HCl(g) → Ru(CH3C(CH2)CH3)Cl3* + 5.5 H2(g)", "rev-vdW-DF2": -0.36, "r²SCAN+rVV10": -0.52, "optB88-vdW": -0.53, "RPBE": 2.56, "range": "3.09 eV, 311% of their mean size (0.17 eV without RPBE)", "signs": "differ, but only by RPBE's"}, "in_rev-vdW-DF2": {"bonded": "Ru to 1 Al and 2 Ru; C to 1 Ru (×2); Cl to 1 Ru (×3)", "bonds_to_the_slab_Å": {"Ru1–Al(s)": [2.31], "Ru1–Ru(s)": [3.05, 3.1], "C2–Ru(s)": [2.25], "C5–Ru(s)": [2.22], "Cl14–Ru(s)": [2.4], "Cl15–Ru(s)": [2.37], "Cl16–Ru(s)": [2.37]}, "own_bonds_Å": {"Ru1–C2": 2.27, "Ru1–H4": 1.92, "C2–H4": 1.16, "C2–C5": 1.45, "C5–C6": 1.52, "C5–C10": 1.52, "Ru1–Cl14": 2.39, "Ru1–Cl15": 2.36, "Ru1–Cl16": 2.4}, "bader_charge_e": -1.48, "bader_charges_e": {"Ru1": 0.18, "C2": -0.27, "C5": -0.09, "C6": 0.01, "C10": -0.0, "Cl14": -0.47, "Cl15": -0.44, "Cl16": -0.46}, "work_function_eV": {"clean": 4.91, "with_it": 4.66}, "d_band_centre_of_the_bonded_atoms_when_clean_eV": -0.83, "largest_move_of_a_slab_atom_Å": 0.35, "wavenumbers_cm-1": "49 61 72 105 140 147 167 186 189 207 221 224 233 243 253 275 281 291 313 365 395 447 507 700 786 899 961 970 1020 1037 1125 1223 1258 1318 1327 1354 1372 1425 1427 1447 2387 2584 2890 2893 2953 2973 2996 3024", "poses_and_their_eV_above_it_on_the_structures_mesh": [["Ru to 1 Al and 2 Ru; C to 1 Ru (×2); Cl to 1 Ru (×3)", 0.0], ["Ru to 2 Al and 2 Ru; Cl to 2 Ru (×3)", 0.05], ["Ru to 2 Al and 2 Ru; C to 1 Ru; H to 1 Ru; Cl to 1 Ru; Cl to 1 Al and 1 Ru (×2)", 0.37], ["Ru to 2 Al and 2 Ru; C to 1 Al; C to 1 Ru (×2); H to 1 Ru; Cl to 1 Ru (×2); Cl to 1 Al and 1 Ru", 0.45], ["Ru to 2 Al and 2 Ru; C to 1 Ru (×2); Cl to 1 Al and 1 Ru (×2); Cl to 1 Ru", 0.45]], "structure_Å": "Ru1 0.00 0.00 1.98; C2 0.07 -2.23 2.37; H3 -0.98 -2.50 2.53; H4 0.40 -1.46 3.16; C5 0.98 -3.37 2.38; C6 2.31 -3.24 3.10; H7 3.00 -4.05 2.80; H8 2.14 -3.35 4.19; H9 2.79 -2.27 2.93; C10 0.31 -4.70 2.67; H11 -0.06 -4.72 3.72; H12 -0.64 -4.87 2.07; H13 0.98 -5.56 2.55; Cl14 2.32 0.35 2.46; Cl15 -2.30 -0.24 2.48; Cl16 -0.36 2.31 2.52; Al(s) 0.11 -0.11 -0.32; Ru(s) -0.67 2.36 0.17; Ru(s) -2.47 -0.11 0.12; Ru(s) 0.90 -2.56 0.30; Ru(s) 2.67 -0.04 0.12"}, "run_times": ["a search for a fragment's poses with the learned potential PET-MAD (80 atoms): 612 s on 16 vCPUs (AMD EPYC).", "relaxations with a learned potential, and not DFT (80 atoms): 25 s on one shared H100.", "rev-vdW-DF2 relaxation of a slab, 6 runs (64 to 80 atoms): 22 to 364 s each on 16 vCPUs (AMD EPYC, Intel Xeon).", "rev-vdW-DF2 single point on a slab, with a search for lower electronic states, 4 runs (64 to 80 atoms): 15 to 615 s each on 16 vCPUs (AMD EPYC, Intel Xeon).", "r²SCAN+rVV10 single point on a slab, with a search for lower electronic states, 2 runs (64 to 80 atoms): 132 to 202 s each on 16 vCPUs (Intel Xeon).", "optB88-vdW single point on a slab, with a search for lower electronic states, 2 runs (64 to 80 atoms): 29 to 112 s each on 16 vCPUs (AMD EPYC, Intel Xeon).", "RPBE single point on a slab, with a search for lower electronic states, 2 runs (64 to 80 atoms): 24 to 34 s each on 16 vCPUs (AMD EPYC, Intel Xeon).", "rev-vdW-DF2 force constants of an adsorbate by finite differences in the DFT code, 3 runs (80 atoms): 519 to 877 s each on 16 vCPUs (Intel Xeon)."]}